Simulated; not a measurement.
{"formula": "Ti2NiGa", "space_group": "P4/mmm", "property": "plasma frequency and Fermi velocity", "method": {"name": "r²SCAN", "program": "The DFT code and BoltzTraP2 26.3.1", "known_error": "In our tests on 28 metals, its plasma frequencies missed the measured ones by 13% in the median and were mostly too high, most of all in the magnets Fe and FeSn, at 1.7 and 2.6 times the measured."}, "notes": ["BoltzTraP2 interpolated the bands from 315 irreducible k-points. The sums over the Fermi surface are at 300 K, without spin–orbit coupling. The plasma frequency is Drude's, unscreened. All electrons are taken to have one mean free path λ, which isn't calculated. Correlations that make electrons heavier are left out.", "These are the figures of the magnetic order that is given, and can change much with that order.", "The remaining notes are on the crystal's structure and ground state.", "r²SCAN can give a metal moments that are too large, or that the real one lacks, and can choose the wrong order."], "caution": "The crystal's structure or ground state is in some doubt; see the notes after the results.", "values": {"plasma_frequency_eV": 3.82, "rms_fermi_velocity_1e5_m_per_s": 3.94, "resistivity_times_mean_free_path_1e-16_ohm_m2": 14.3, "lowest_plasma_frequency_eV": 2.63, "highest_plasma_frequency_eV": 4.29, "resistivity_times_mean_free_path_along_best_axis_1e-16_ohm_m2": 10.9, "resistivity_times_mean_free_path_along_worst_axis_1e-16_ohm_m2": 37.6, "spin_polarisation_of_current_percent": 20}, "structure": {"cell": {"a": 2.756, "c": 7.598}, "sites": [["Ti", "2g", 0, 0, 0.2297], ["Ni", "1c", 0.5, 0.5, 0], ["Ga", "1d", 0.5, 0.5, 0.5]], "relaxed_in": "r²SCAN", "starting_structure": "a calculated one from the Alexandria database"}, "ground_state": {"method": "r²SCAN", "program": "dft", "energy_above_hull_meV_per_atom": 78, "magnetic_order": "ferrimagnetic", "kind_of_order_is_decided_in_this_method": false}, "notes_on_the_results": {"notes": ["The plasma frequency is 4.29 eV in the ab plane and 2.63 along c, with a root mean square of 3.82.", "The resistivity times λ is 10.9 × 10⁻¹⁶ Ω m² in the ab plane and 37.6 along c, with a harmonic mean of 14.3.", "The mean plasma frequency is 2.96 eV for the majority spin and 2.42 eV for the minority spin, which add in squares. In these sums the two spins have 0.27 and 0.24 states per eV and atom, with root-mean-square velocities of 4.20 and 3.63 × 10⁵ m/s. With one relaxation time, the current's spin polarisation is 20%, in favour of the majority spin.", "The remaining notes are on the crystal's structure and ground state.", "The magnetic order is undecided, since most of the net moment is that of Ni spins, alone or in chains or layers, on which the other spins' couplings largely cancel, and no order was obtained that differs only in that these alternate."]}, "run_times": {"this_property": ["r²SCAN single point with band energies (4 atoms, 3,468 k-points, bands at 132 k-points, spin-polarised): 50 s on 4 vCPUs (AMD EPYC).", "r²SCAN single point with band energies, 2 runs (4 atoms, 3,468 k-points, spin-polarised): 12 s (bands at 320 k-points) and 21 s (bands at 315 k-points) on 16 vCPUs (AMD EPYC).", "BoltzTraP2, band interpolation and Boltzmann transport, 2 runs (4 atoms): 7 s (7 bands, 315 irreducible k-points) and 8 s (9 bands, 132 irreducible k-points) on 4 vCPUs (AMD EPYC).", "Together these used 13 vCPU-minutes."]}}